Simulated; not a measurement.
{"material": "amorphous P₀.₈Hf₀.₂O₁.₇₅N₀.₄₄ on GaN", "family": "amorphous insulators on GaN and silicon carbide", "design": {"channel": "GaN", "host": "P", "guest": "Hf", "share": 0.2, "nitrogen": 0.2}, "what": "one periodic stack of amorphous P₀.₈Hf₀.₂O₁.₇₅N₀.₄₄ and GaN(0001), with two interfaces", "formula": "Ga120Hf7H18N137O70P29", "method": "Quenched from the melt with the learned potential PET-MAD, and partly relaxed in r²SCAN with the channel's inner planes held. The barriers use this stack's line-up, HSE06 edges for the channel, and dielectric-dependent PBE0 edges for the vibrating glass. The channel is two mirrored halves, whose backs are capped with hydrogen and face each other across a gap.", "check_against_measurements": {"summary": "Barriers for holes were compared with 18 photoemission values from three groups, mostly of simple oxides on GaN. A change of insulator within one group's values was 0.63 eV off, against 1.03 eV for predicting no change, but among the metal oxides alone it was hardly better than predicting no change. Barriers for electrons failed the same check (1.6 eV off, no better than no change), and oxynitrides, the interface's own dipole and the other properties are unchecked.", "properties": {"barrier for holes": {"bar": "missed, with an error in a change of 0.63 eV, where 0.5 was allowed and predicting no change gives 1.03", "least_change_taken_as_resolved": "0.65 eV"}}, "failed": {"barrier for electrons": "an error in a change of 1.63 eV, against a bar of 0.50 and 1.60 for predicting no change"}}, "known_limit": "Against 12 measured cases on GaN and SiC, ten of this method's conduction edges were within about 0.8 eV, as often high as low. MgO's was about 3 eV too low, and that of an oxide of Al and Ti 1.5 eV too high. So a change in the barrier for electrons between insulators was no better than predicting none.", "caveats": ["By our own rule, a cell is partly crystallised if its cations' strongest Bragg peak is over half a perfect crystal's. Glassy ones have 0.15 to 0.4 of it, and some lie between.", "The hybrid's gaps of these glasses can miss those of real films by about 2 eV either way. Silica's is 9.9 eV against a measured 8.9 (Afanas'ev and Stesmans, 2000), and MgO's barriers on GaN are 2.3 eV for holes and 0.1 for electrons, against a measured 1.2 and 2.8 (Supardan and colleagues, 2019)."], "quench_ps": 13.8, "partly_crystallised": false, "strongest_bragg_peak_of_the_cations": 0.282, "barriers_ev": {"electrons": null, "holes": null}, "r2scan_gap_at_one_k_point_ev": 0.145, "largest_force_left_ev_angstrom": 0.116, "structure_from_learned_potential": {"lattice_angstrom": [[9.567, 5.524, 0.0], [-9.567, 5.524, 0.0], [0.0, 0.0, 49.041]], "sites_fractional": [["Ga", 0.994, 0.4917, 0.572], ["Ga", 0.1701, 0.839, 0.572], ["Ga", 0.9894, 0.9964, 0.5705], ["Ga", 0.1676, 0.337, 0.5701], ["Ga", 0.3314, 0.6639, 0.5711], ["Ga", 0.3363, 0.17, 0.5735], ["Ga", 0.503, 0.5003, 0.5699], ["Ga", 0.6653, 0.8348, 0.5731], ["Ga", 0.5016, 0.9974, 0.5729], ["Ga", 0.6716, 0.337, 0.5732], ["Ga", 0.8455, 0.6683, 0.5737], ["Ga", 0.8431, 0.176, 0.5743], ["N", 0.1635, 0.6669, 0.5606], ["N", 0.3369, 0.003, 0.5603], ["N", 0.165, 0.1637, 0.5608], ["N", 0.3376, 0.5023, 0.5581], ["N", 0.4983, 0.8315, 0.5583], ["N", 0.5011, 0.3315, 0.5581], ["N", 0.6757, 0.6707, 0.5615], ["N", 0.8259, 0.0012, 0.5584], ["N", 0.6691, 0.1671, 0.5617], ["N", 0.8318, 0.5018, 0.5586], ["N", 0.003, 0.8358, 0.5591], ["N", 0.0022, 0.3312, 0.5561], ["Ga", 0.1656, 0.6659, 0.5197], ["Ga", 0.3343, 0.0008, 0.5196], ["Ga", 0.1668, 0.1665, 0.5197], ["Ga", 0.3336, 0.5004, 0.5185], ["Ga", 0.5002, 0.8334, 0.519], ["Ga", 0.5003, 0.3324, 0.519], ["Ga", 0.669, 0.6682, 0.5199], ["Ga", 0.8315, 0.0009, 0.5192], ["Ga", 0.6681, 0.1671, 0.5204], ["Ga", 0.8327, 0.4999, 0.5192], ["Ga", 0.9999, 0.8331, 0.5191], ["Ga", 0.9993, 0.3324, 0.5181], ["N", 0.0, 0.5, 0.5061], ["N", 0.1667, 0.8333, 0.5061], ["N", 0.0, 0.0, 0.5061], ["N", 0.1667, 0.3333, 0.5061], ["N", 0.3333, 0.6667, 0.5061], ["N", 0.3333, 0.1667, 0.5061], ["N", 0.5, 0.5, 0.5061], ["N", 0.6667, 0.8333, 0.5061], ["N", 0.5, 0.0, 0.5061], ["N", 0.6667, 0.3333, 0.5061], ["N", 0.8333, 0.6667, 0.5061], ["N", 0.8333, 0.1667, 0.5061], ["Ga", 0.0, 0.5, 0.4662], ["Ga", 0.1667, 0.8333, 0.4662], ["Ga", 0.0, 0.0, 0.4662], ["Ga", 0.1667, 0.3333, 0.4662], ["Ga", 0.3333, 0.6667, 0.4662], ["Ga", 0.3333, 0.1667, 0.4662], ["Ga", 0.5, 0.5, 0.4662], ["Ga", 0.6667, 0.8333, 0.4662], ["Ga", 0.5, 0.0, 0.4662], ["Ga", 0.6667, 0.3333, 0.4662], ["Ga", 0.8333, 0.6667, 0.4662], ["Ga", 0.8333, 0.1667, 0.4662], ["N", 0.1667, 0.6667, 0.4531], ["N", 0.3333, 1.0, 0.4531], ["N", 0.1667, 0.1667, 0.4531], ["N", 0.3333, 0.5, 0.4531], ["N", 0.5, 0.8333, 0.4531], ["N", 0.5, 0.3333, 0.4531], ["N", 0.6667, 0.6667, 0.4531], ["N", 0.8333, 1.0, 0.4531], ["N", 0.6667, 0.1667, 0.4531], ["N", 0.8333, 0.5, 0.4531], ["N", 0.0, 0.8333, 0.4531], ["N", 1.0, 0.3333, 0.4531], ["Ga", 0.1667, 0.6667, 0.4132], ["Ga", 0.3333, 1.0, 0.4132], ["Ga", 0.1667, 0.1667, 0.4132], ["Ga", 0.3333, 0.5, 0.4132], ["Ga", 0.5, 0.8333, 0.4132], ["Ga", 0.5, 0.3333, 0.4132], ["Ga", 0.6667, 0.6667, 0.4132], ["Ga", 0.8333, 1.0, 0.4132], ["Ga", 0.6667, 0.1667, 0.4132], ["Ga", 0.8333, 0.5, 0.4132], ["Ga", 0.0, 0.8333, 0.4132], ["Ga", 1.0, 0.3333, 0.4132], ["N", 0.0, 0.5, 0.4002], ["N", 0.1667, 0.8333, 0.4002], ["N", 0.0, 0.0, 0.4002], ["N", 0.1667, 0.3333, 0.4002], ["N", 0.3333, 0.6667, 0.4002], ["N", 0.3333, 0.1667, 0.4002], ["N", 0.5, 0.5, 0.4002], ["N", 0.6667, 0.8333, 0.4002], ["N", 0.5, 0.0, 0.4002], ["N", 0.6667, 0.3333, 0.4002], ["N", 0.8333, 0.6667, 0.4002], ["N", 0.8333, 0.1667, 0.4002], ["Ga", 0.0, 0.5, 0.3603], ["Ga", 0.1667, 0.8333, 0.3603], ["Ga", 0.0, 0.0, 0.3603], ["Ga", 0.1667, 0.3333, 0.3603], ["Ga", 0.3333, 0.6667, 0.3603], ["Ga", 0.3333, 0.1667, 0.3603], ["Ga", 0.5, 0.5, 0.3603], ["Ga", 0.6667, 0.8333, 0.3603], ["Ga", 0.5, 0.0, 0.3603], ["Ga", 0.6667, 0.3333, 0.3603], ["Ga", 0.8333, 0.6667, 0.3603], ["Ga", 0.8333, 0.1667, 0.3603], ["N", 0.1667, 0.6667, 0.3472], ["N", 0.3333, 1.0, 0.3472], ["N", 0.1667, 0.1667, 0.3472], ["N", 0.3333, 0.5, 0.3472], ["N", 0.5, 0.8333, 0.3472], ["N", 0.5, 0.3333, 0.3472], ["N", 0.6667, 0.6667, 0.3472], ["N", 0.8333, 1.0, 0.3472], ["N", 0.6667, 0.1667, 0.3472], ["N", 0.8333, 0.5, 0.3472], ["N", 0.0, 0.8333, 0.3472], ["N", 1.0, 0.3333, 0.3472], ["H", 0.3333, 1.0, 0.3264], ["H", 0.1667, 0.1667, 0.3264], ["H", 0.3333, 0.5, 0.3264], ["H", 0.5, 0.8333, 0.3264], ["H", 0.6667, 0.6667, 0.3264], ["H", 0.6667, 0.1667, 0.3264], ["H", 0.8333, 0.5, 0.3264], ["H", 0.0, 0.8333, 0.3264], ["H", 1.0, 0.3333, 0.3264], ["Ga", 0.0078, 0.4995, 0.0007], ["Ga", 0.1685, 0.8273, 0.004], ["Ga", 0.0042, 0.9951, 0.0001], ["Ga", 0.1711, 0.33, 0.0019], ["Ga", 0.3373, 0.6641, 0.0026], ["Ga", 0.3429, 0.1644, 0.0012], ["Ga", 0.5003, 0.495, 0.0012], ["Ga", 0.6621, 0.8278, 0.996], ["Ga", 0.497, 0.992, 0.0025], ["Ga", 0.6723, 0.3408, 0.9972], ["Ga", 0.8389, 0.6714, 0.001], ["Ga", 0.8402, 0.1574, 0.9966], ["N", 0.1715, 0.6615, 0.0151], ["N", 0.3333, 0.9973, 0.0151], ["N", 0.1735, 0.164, 0.0125], ["N", 0.3365, 0.4969, 0.0143], ["N", 0.5024, 0.8299, 0.0142], ["N", 0.5048, 0.3314, 0.0136], ["N", 0.6657, 0.6653, 0.0123], ["N", 0.8326, 0.992, 0.011], ["N", 0.6722, 0.1661, 0.0082], ["N", 0.8427, 0.5037, 0.0127], ["N", 0.0045, 0.8344, 0.0149], ["N", 0.9982, 0.3242, 0.0124], ["Ga", 0.167, 0.6654, 0.0542], ["Ga", 0.333, 0.0, 0.0543], ["Ga", 0.1677, 0.166, 0.053], ["Ga", 0.3342, 0.4998, 0.0538], ["Ga", 0.5009, 0.8324, 0.0535], ["Ga", 0.501, 0.3334, 0.0532], ["Ga", 0.6665, 0.6674, 0.0524], ["Ga", 0.8324, 0.9983, 0.0519], ["Ga", 0.6686, 0.1679, 0.0518], ["Ga", 0.8347, 0.5009, 0.0527], ["Ga", 1.0, 0.8336, 0.0539], ["Ga", 0.999, 0.3315, 0.0527], ["N", 0.0, 0.5, 0.066], ["N", 0.1667, 0.8333, 0.066], ["N", 0.0, 0.0, 0.066], ["N", 0.1667, 0.3333, 0.066], ["N", 0.3333, 0.6667, 0.066], ["N", 0.3333, 0.1667, 0.066], ["N", 0.5, 0.5, 0.066], ["N", 0.6667, 0.8333, 0.066], ["N", 0.5, 0.0, 0.066], ["N", 0.6667, 0.3333, 0.066], ["N", 0.8333, 0.6667, 0.066], ["N", 0.8333, 0.1667, 0.066], ["Ga", 0.0, 0.5, 0.1059], ["Ga", 0.1667, 0.8333, 0.1059], ["Ga", 0.0, 0.0, 0.1059], ["Ga", 0.1667, 0.3333, 0.1059], ["Ga", 0.3333, 0.6667, 0.1059], ["Ga", 0.3333, 0.1667, 0.1059], ["Ga", 0.5, 0.5, 0.1059], ["Ga", 0.6667, 0.8333, 0.1059], ["Ga", 0.5, 0.0, 0.1059], ["Ga", 0.6667, 0.3333, 0.1059], ["Ga", 0.8333, 0.6667, 0.1059], ["Ga", 0.8333, 0.1667, 0.1059], ["N", 0.1667, 0.6667, 0.119], ["N", 0.3333, 1.0, 0.119], ["N", 0.1667, 0.1667, 0.119], ["N", 0.3333, 0.5, 0.119], ["N", 0.5, 0.8333, 0.119], ["N", 0.5, 0.3333, 0.119], ["N", 0.6667, 0.6667, 0.119], ["N", 0.8333, 1.0, 0.119], ["N", 0.6667, 0.1667, 0.119], ["N", 0.8333, 0.5, 0.119], ["N", 0.0, 0.8333, 0.119], ["N", 1.0, 0.3333, 0.119], ["Ga", 0.1667, 0.6667, 0.1589], ["Ga", 0.3333, 1.0, 0.1589], ["Ga", 0.1667, 0.1667, 0.1589], ["Ga", 0.3333, 0.5, 0.1589], ["Ga", 0.5, 0.8333, 0.1589], ["Ga", 0.5, 0.3333, 0.1589], ["Ga", 0.6667, 0.6667, 0.1589], ["Ga", 0.8333, 1.0, 0.1589], ["Ga", 0.6667, 0.1667, 0.1589], ["Ga", 0.8333, 0.5, 0.1589], ["Ga", 0.0, 0.8333, 0.1589], ["Ga", 1.0, 0.3333, 0.1589], ["N", 0.0, 0.5, 0.1719], ["N", 0.1667, 0.8333, 0.1719], ["N", 0.0, 0.0, 0.1719], ["N", 0.1667, 0.3333, 0.1719], ["N", 0.3333, 0.6667, 0.1719], ["N", 0.3333, 0.1667, 0.1719], ["N", 0.5, 0.5, 0.1719], ["N", 0.6667, 0.8333, 0.1719], ["N", 0.5, 0.0, 0.1719], ["N", 0.6667, 0.3333, 0.1719], ["N", 0.8333, 0.6667, 0.1719], ["N", 0.8333, 0.1667, 0.1719], ["Ga", 0.0, 0.5, 0.2118], ["Ga", 0.1667, 0.8333, 0.2118], ["Ga", 0.0, 0.0, 0.2118], ["Ga", 0.1667, 0.3333, 0.2118], ["Ga", 0.3333, 0.6667, 0.2118], ["Ga", 0.3333, 0.1667, 0.2118], ["Ga", 0.5, 0.5, 0.2118], ["Ga", 0.6667, 0.8333, 0.2118], ["Ga", 0.5, 0.0, 0.2118], ["Ga", 0.6667, 0.3333, 0.2118], ["Ga", 0.8333, 0.6667, 0.2118], ["Ga", 0.8333, 0.1667, 0.2118], ["N", 0.1667, 0.6667, 0.2249], ["N", 0.3333, 1.0, 0.2249], ["N", 0.1667, 0.1667, 0.2249], ["N", 0.3333, 0.5, 0.2249], ["N", 0.5, 0.8333, 0.2249], ["N", 0.5, 0.3333, 0.2249], ["N", 0.6667, 0.6667, 0.2249], ["N", 0.8333, 1.0, 0.2249], ["N", 0.6667, 0.1667, 0.2249], ["N", 0.8333, 0.5, 0.2249], ["N", 0.0, 0.8333, 0.2249], ["N", 1.0, 0.3333, 0.2249], ["H", 0.3333, 1.0, 0.2457], ["H", 0.1667, 0.1667, 0.2457], ["H", 0.3333, 0.5, 0.2457], ["H", 0.5, 0.8333, 0.2457], ["H", 0.6667, 0.6667, 0.2457], ["H", 0.6667, 0.1667, 0.2457], ["H", 0.8333, 0.5, 0.2457], ["H", 0.0, 0.8333, 0.2457], ["H", 1.0, 0.3333, 0.2457], ["O", 0.3468, 0.6837, 0.6094], ["O", 0.2806, 0.2245, 0.6688], ["O", 0.3177, 0.9976, 0.6683], ["P", 0.922, 0.0458, 0.6264], ["N", 0.1652, 0.1434, 0.8694], ["N", 0.7089, 0.789, 0.8791], ["O", 0.6342, 0.3489, 0.6103], ["P", 0.9595, 0.0593, 0.9417], ["N", 0.779, 0.1636, 0.7618], ["P", 0.4795, 0.8176, 0.6208], ["O", 0.5915, 0.2343, 0.7524], ["N", 0.9851, 0.7567, 0.9267], ["P", 0.5581, 0.7642, 0.8845], ["P", 0.6343, 0.1437, 0.7674], ["N", 0.8631, 0.907, 0.924], ["O", 0.491, 0.426, 0.752], ["O", 0.0223, 0.8919, 0.8285], ["P", 0.3914, 0.0315, 0.9486], ["O", 0.3393, 0.5138, 0.7344], ["P", 0.8541, 0.8982, 0.8889], ["N", 0.3625, 0.1954, 0.613], ["O", 0.9409, 0.192, 0.6884], ["O", 0.2362, 0.2393, 0.7448], ["Hf", 0.2337, 0.0325, 0.828], ["O", 0.02, 0.9387, 0.6941], ["P", 0.3798, 0.0195, 0.6977], ["O", 0.3209, 0.6309, 0.9635], ["N", 0.216, 0.7354, 0.923], ["O", 0.6118, 0.8187, 0.6106], ["O", 0.5176, 0.8904, 0.8172], ["O", 0.005, 0.293, 0.7341], ["P", 0.4886, 0.9816, 0.8006], ["O", 0.1911, 0.4927, 0.9225], ["Hf", 0.5863, 0.3622, 0.7208], ["O", 0.7113, 0.454, 0.6876], ["O", 0.4167, 0.1591, 0.965], ["O", 0.3895, 0.2113, 0.8473], ["O", 0.0552, 0.3855, 0.648], ["O", 0.1132, 0.6603, 0.6412], ["O", 0.9035, 0.9329, 0.6054], ["O", 0.1981, 0.6035, 0.8789], ["O", 0.6274, 0.8528, 0.6936], ["O", 0.9698, 0.8717, 0.8794], ["O", 0.1126, 0.7614, 0.9694], ["O", 0.4823, 0.9519, 0.6107], ["P", 0.8508, 0.754, 0.9373], ["P", 0.9886, 0.3319, 0.7027], ["Hf", 0.3124, 0.5068, 0.8785], ["N", 0.3501, 0.6864, 0.696], ["O", 0.5082, 0.9808, 0.7677], ["O", 0.5612, 0.894, 0.8971], ["P", 0.0258, 0.8077, 0.8537], ["O", 0.4822, 0.1767, 0.7014], ["Hf", 0.2258, 0.0638, 0.6425], ["O", 0.8215, 0.9843, 0.6502], ["N", 0.8885, 0.3901, 0.7011], ["O", 0.0473, 0.0348, 0.9627], ["O", 0.3496, 0.9788, 0.8065], ["O", 0.4652, 0.6567, 0.9089], ["O", 0.0251, 0.826, 0.652], ["O", 0.2812, 0.9465, 0.7197], ["P", 0.6373, 0.5024, 0.9497], ["P", 0.8508, 0.5106, 0.7037], ["O", 0.1645, 0.8724, 0.6121], ["O", 0.4889, 0.0353, 0.927], ["P", 0.3454, 0.4014, 0.7512], ["O", 0.9714, 0.5094, 0.9088], ["N", 0.9683, 0.6667, 0.6952], ["O", 0.0647, 0.1601, 0.9194], ["O", 0.2355, 0.9636, 0.9385], ["Hf", 0.2358, 0.5685, 0.6583], ["O", 0.6014, 0.8421, 0.9613], ["P", 0.1215, 0.5896, 0.9055], ["O", 0.8431, 0.7725, 0.9688], ["P", 0.9468, 0.7854, 0.6834], ["N", 0.003, 0.1538, 0.7749], ["N", 0.1504, 0.4576, 0.6966], ["O", 0.1595, 0.3821, 0.6059], ["O", 0.4577, 0.4165, 0.698], ["N", 0.9085, 0.1702, 0.6118], ["O", 0.3563, 0.4771, 0.6577], ["P", 0.5, 0.346, 0.6189], ["N", 0.7054, 0.623, 0.9283], ["O", 0.5158, 0.3781, 0.6505], ["O", 0.1859, 0.6199, 0.7407], ["O", 0.9482, 0.6567, 0.8555], ["O", 0.608, 0.1481, 0.7999], ["P", 0.2461, 0.5787, 0.7188], ["O", 0.3072, 0.3912, 0.8457], ["P", 0.0502, 0.7398, 0.6284], ["P", 0.1881, 0.4906, 0.9539], ["O", 0.49, 0.4696, 0.6071], ["O", 0.3981, 0.9203, 0.9684], ["O", 0.789, 0.5009, 0.733], ["O", 0.1971, 0.3651, 0.9643], ["O", 0.7984, 0.7606, 0.6808], ["O", 0.4898, 0.9628, 0.6936], ["O", 0.5028, 0.4881, 0.9623], ["P", 0.9045, 0.1527, 0.7507], ["O", 0.9215, 0.6664, 0.6104], ["O", 0.0561, 0.4861, 0.9644], ["O", 0.3807, 0.3632, 0.8896], ["O", 0.2701, 0.3828, 0.78], ["N", 0.9279, 0.408, 0.6051], ["O", 0.0705, 0.1044, 0.6375], ["P", 0.3973, 0.376, 0.6697], ["O", 0.1865, 0.891, 0.8592], ["O", 0.0916, 0.3238, 0.882], ["N", 0.7066, 0.4273, 0.9629], ["O", 0.86, 0.0261, 0.7318], ["O", 0.8784, 0.1187, 0.9564], ["N", 0.4434, 0.786, 0.6526], ["Hf", 0.4636, 0.8209, 0.9343], ["P", 0.0637, 0.1783, 0.8856], ["P", 0.1611, 0.212, 0.7754], ["O", 0.4646, 0.6841, 0.8605], ["P", 0.3191, 0.279, 0.8628], ["O", 0.2083, 0.1404, 0.7954], ["P", 0.4847, 0.8246, 0.6842], ["P", 0.0111, 0.3433, 0.6181], ["O", 0.9048, 0.0577, 0.881], ["P", 0.1282, 0.7943, 0.9387], ["Hf", 0.8441, 0.9693, 0.6913]]}, "structure_after_r2scan": {"lattice_angstrom": [[9.567, 5.524, 0.0], [-9.567, 5.524, 0.0], [0.0, 0.0, 49.041]], "sites_fractional": [["Ga", 0.9931, 0.4904, 0.5721], ["Ga", 0.1684, 0.838, 0.5722], ["Ga", 0.9875, 0.9952, 0.5706], ["Ga", 0.1667, 0.3356, 0.5699], ["Ga", 0.3312, 0.663, 0.5711], ["Ga", 0.3357, 0.1683, 0.5737], ["Ga", 0.5018, 0.4988, 0.5701], ["Ga", 0.6659, 0.8352, 0.5734], ["Ga", 0.5001, 0.9952, 0.5731], ["Ga", 0.6706, 0.3358, 0.5733], ["Ga", 0.8444, 0.6675, 0.5737], ["Ga", 0.8431, 0.1798, 0.5753], ["N", 0.1628, 0.6662, 0.5607], ["N", 0.3358, 0.0012, 0.5602], ["N", 0.1642, 0.1623, 0.5607], ["N", 0.3368, 0.5013, 0.5581], ["N", 0.4979, 0.8304, 0.5583], ["N", 0.5003, 0.3306, 0.558], ["N", 0.6743, 0.6698, 0.5615], ["N", 0.8254, 0.0023, 0.5585], ["N", 0.6672, 0.1658, 0.5618], ["N", 0.8312, 0.5007, 0.5586], ["N", 0.0022, 0.8352, 0.559], ["N", 0.003, 0.3311, 0.5557], ["Ga", 0.1654, 0.6659, 0.5199], ["Ga", 0.3343, 0.0007, 0.5198], ["Ga", 0.1665, 0.1662, 0.5199], ["Ga", 0.3335, 0.5002, 0.5187], ["Ga", 0.5003, 0.8334, 0.5192], ["Ga", 0.5002, 0.3323, 0.5191], ["Ga", 0.6688, 0.6681, 0.5202], ["Ga", 0.8313, 0.0012, 0.5195], ["Ga", 0.6679, 0.1668, 0.5207], ["Ga", 0.8325, 0.4998, 0.5194], ["Ga", 0.9999, 0.8331, 0.5192], ["Ga", 0.9993, 0.3321, 0.518], ["N", 0.0, 0.5, 0.5061], ["N", 0.1667, 0.8333, 0.5061], ["N", 0.0, 0.0, 0.5061], ["N", 0.1667, 0.3333, 0.5061], ["N", 0.3333, 0.6667, 0.5061], ["N", 0.3333, 0.1667, 0.5061], ["N", 0.5, 0.5, 0.5061], ["N", 0.6667, 0.8333, 0.5061], ["N", 0.5, 0.0, 0.5061], ["N", 0.6667, 0.3333, 0.5061], ["N", 0.8333, 0.6667, 0.5061], ["N", 0.8333, 0.1667, 0.5061], ["Ga", 0.0, 0.5, 0.4662], ["Ga", 0.1667, 0.8333, 0.4662], ["Ga", 0.0, 0.0, 0.4662], ["Ga", 0.1667, 0.3333, 0.4662], ["Ga", 0.3333, 0.6667, 0.4662], ["Ga", 0.3333, 0.1667, 0.4662], ["Ga", 0.5, 0.5, 0.4662], ["Ga", 0.6667, 0.8333, 0.4662], ["Ga", 0.5, 0.0, 0.4662], ["Ga", 0.6667, 0.3333, 0.4662], ["Ga", 0.8333, 0.6667, 0.4662], ["Ga", 0.8333, 0.1667, 0.4662], ["N", 0.1667, 0.6667, 0.4531], ["N", 0.3333, 1.0, 0.4531], ["N", 0.1667, 0.1667, 0.4531], ["N", 0.3333, 0.5, 0.4531], ["N", 0.5, 0.8333, 0.4531], ["N", 0.5, 0.3333, 0.4531], ["N", 0.6667, 0.6667, 0.4531], ["N", 0.8333, 1.0, 0.4531], ["N", 0.6667, 0.1667, 0.4531], ["N", 0.8333, 0.5, 0.4531], ["N", 0.0, 0.8333, 0.4531], ["N", 1.0, 0.3333, 0.4531], ["Ga", 0.1667, 0.6667, 0.4132], ["Ga", 0.3333, 1.0, 0.4132], ["Ga", 0.1667, 0.1667, 0.4132], ["Ga", 0.3333, 0.5, 0.4132], ["Ga", 0.5, 0.8333, 0.4132], ["Ga", 0.5, 0.3333, 0.4132], ["Ga", 0.6667, 0.6667, 0.4132], ["Ga", 0.8333, 1.0, 0.4132], ["Ga", 0.6667, 0.1667, 0.4132], ["Ga", 0.8333, 0.5, 0.4132], ["Ga", 0.0, 0.8333, 0.4132], ["Ga", 1.0, 0.3333, 0.4132], ["N", 0.0, 0.5, 0.4002], ["N", 0.1667, 0.8333, 0.4002], ["N", 0.0, 0.0, 0.4002], ["N", 0.1667, 0.3333, 0.4002], ["N", 0.3333, 0.6667, 0.4002], ["N", 0.3333, 0.1667, 0.4002], ["N", 0.5, 0.5, 0.4002], ["N", 0.6667, 0.8333, 0.4002], ["N", 0.5, 0.0, 0.4002], ["N", 0.6667, 0.3333, 0.4002], ["N", 0.8333, 0.6667, 0.4002], ["N", 0.8333, 0.1667, 0.4002], ["Ga", 0.0, 0.5, 0.3603], ["Ga", 0.1667, 0.8333, 0.3603], ["Ga", 0.0, 0.0, 0.3603], ["Ga", 0.1667, 0.3333, 0.3603], ["Ga", 0.3333, 0.6667, 0.3603], ["Ga", 0.3333, 0.1667, 0.3603], ["Ga", 0.5, 0.5, 0.3603], ["Ga", 0.6667, 0.8333, 0.3603], ["Ga", 0.5, 0.0, 0.3603], ["Ga", 0.6667, 0.3333, 0.3603], ["Ga", 0.8333, 0.6667, 0.3603], ["Ga", 0.8333, 0.1667, 0.3603], ["N", 0.1667, 0.6667, 0.3472], ["N", 0.3333, 1.0, 0.3472], ["N", 0.1667, 0.1667, 0.3472], ["N", 0.3333, 0.5, 0.3472], ["N", 0.5, 0.8333, 0.3472], ["N", 0.5, 0.3333, 0.3472], ["N", 0.6667, 0.6667, 0.3472], ["N", 0.8333, 1.0, 0.3472], ["N", 0.6667, 0.1667, 0.3472], ["N", 0.8333, 0.5, 0.3472], ["N", 0.0, 0.8333, 0.3472], ["N", 1.0, 0.3333, 0.3472], ["H", 0.3333, 1.0, 0.3264], ["H", 0.1667, 0.1667, 0.3264], ["H", 0.3333, 0.5, 0.3264], ["H", 0.5, 0.8333, 0.3264], ["H", 0.6667, 0.6667, 0.3264], ["H", 0.6667, 0.1667, 0.3264], ["H", 0.8333, 0.5, 0.3264], ["H", 0.0, 0.8333, 0.3264], ["H", 1.0, 0.3333, 0.3264], ["Ga", 0.0038, 0.502, 0.0007], ["Ga", 0.1655, 0.8308, 0.0039], ["Ga", 0.9996, 0.9983, 0.9994], ["Ga", 0.1681, 0.3334, 0.0008], ["Ga", 0.3343, 0.6671, 0.002], ["Ga", 0.3408, 0.1686, 0.0015], ["Ga", 0.498, 0.4986, 0.0011], ["Ga", 0.6596, 0.8317, 0.9953], ["Ga", 0.4942, 0.9952, 0.0021], ["Ga", 0.6693, 0.3457, 0.9965], ["Ga", 0.8358, 0.6758, 0.0003], ["Ga", 0.836, 0.161, 0.9963], ["N", 0.169, 0.6649, 0.0148], ["N", 0.331, 0.0004, 0.0151], ["N", 0.1707, 0.1676, 0.0121], ["N", 0.3335, 0.4998, 0.0138], ["N", 0.4992, 0.8327, 0.0138], ["N", 0.503, 0.3356, 0.0138], ["N", 0.6631, 0.6685, 0.0123], ["N", 0.8295, 0.9956, 0.0111], ["N", 0.6687, 0.17, 0.0083], ["N", 0.8399, 0.5074, 0.0125], ["N", 0.0014, 0.8382, 0.0147], ["N", 0.9962, 0.3273, 0.0123], ["Ga", 0.1669, 0.6659, 0.054], ["Ga", 0.3328, 0.0002, 0.0542], ["Ga", 0.1672, 0.1665, 0.0527], ["Ga", 0.3337, 0.5, 0.0535], ["Ga", 0.5006, 0.8327, 0.0532], ["Ga", 0.501, 0.3341, 0.0532], ["Ga", 0.6662, 0.6679, 0.0523], ["Ga", 0.8318, 0.9987, 0.0517], ["Ga", 0.6684, 0.1685, 0.0515], ["Ga", 0.8343, 0.5014, 0.0525], ["Ga", 0.9994, 0.8341, 0.0537], ["Ga", 0.9988, 0.3318, 0.0525], ["N", 0.0, 0.5, 0.066], ["N", 0.1667, 0.8333, 0.066], ["N", 0.0, 0.0, 0.066], ["N", 0.1667, 0.3333, 0.066], ["N", 0.3333, 0.6667, 0.066], ["N", 0.3333, 0.1667, 0.066], ["N", 0.5, 0.5, 0.066], ["N", 0.6667, 0.8333, 0.066], ["N", 0.5, 0.0, 0.066], ["N", 0.6667, 0.3333, 0.066], ["N", 0.8333, 0.6667, 0.066], ["N", 0.8333, 0.1667, 0.066], ["Ga", 0.0, 0.5, 0.1059], ["Ga", 0.1667, 0.8333, 0.1059], ["Ga", 0.0, 0.0, 0.1059], ["Ga", 0.1667, 0.3333, 0.1059], ["Ga", 0.3333, 0.6667, 0.1059], ["Ga", 0.3333, 0.1667, 0.1059], ["Ga", 0.5, 0.5, 0.1059], ["Ga", 0.6667, 0.8333, 0.1059], ["Ga", 0.5, 0.0, 0.1059], ["Ga", 0.6667, 0.3333, 0.1059], ["Ga", 0.8333, 0.6667, 0.1059], ["Ga", 0.8333, 0.1667, 0.1059], ["N", 0.1667, 0.6667, 0.119], ["N", 0.3333, 1.0, 0.119], ["N", 0.1667, 0.1667, 0.119], ["N", 0.3333, 0.5, 0.119], ["N", 0.5, 0.8333, 0.119], ["N", 0.5, 0.3333, 0.119], ["N", 0.6667, 0.6667, 0.119], ["N", 0.8333, 1.0, 0.119], ["N", 0.6667, 0.1667, 0.119], ["N", 0.8333, 0.5, 0.119], ["N", 0.0, 0.8333, 0.119], ["N", 1.0, 0.3333, 0.119], ["Ga", 0.1667, 0.6667, 0.1589], ["Ga", 0.3333, 1.0, 0.1589], ["Ga", 0.1667, 0.1667, 0.1589], ["Ga", 0.3333, 0.5, 0.1589], ["Ga", 0.5, 0.8333, 0.1589], ["Ga", 0.5, 0.3333, 0.1589], ["Ga", 0.6667, 0.6667, 0.1589], ["Ga", 0.8333, 1.0, 0.1589], ["Ga", 0.6667, 0.1667, 0.1589], ["Ga", 0.8333, 0.5, 0.1589], ["Ga", 0.0, 0.8333, 0.1589], ["Ga", 1.0, 0.3333, 0.1589], ["N", 0.0, 0.5, 0.1719], ["N", 0.1667, 0.8333, 0.1719], ["N", 0.0, 0.0, 0.1719], ["N", 0.1667, 0.3333, 0.1719], ["N", 0.3333, 0.6667, 0.1719], ["N", 0.3333, 0.1667, 0.1719], ["N", 0.5, 0.5, 0.1719], ["N", 0.6667, 0.8333, 0.1719], ["N", 0.5, 0.0, 0.1719], ["N", 0.6667, 0.3333, 0.1719], ["N", 0.8333, 0.6667, 0.1719], ["N", 0.8333, 0.1667, 0.1719], ["Ga", 0.0, 0.5, 0.2118], ["Ga", 0.1667, 0.8333, 0.2118], ["Ga", 0.0, 0.0, 0.2118], ["Ga", 0.1667, 0.3333, 0.2118], ["Ga", 0.3333, 0.6667, 0.2118], ["Ga", 0.3333, 0.1667, 0.2118], ["Ga", 0.5, 0.5, 0.2118], ["Ga", 0.6667, 0.8333, 0.2118], ["Ga", 0.5, 0.0, 0.2118], ["Ga", 0.6667, 0.3333, 0.2118], ["Ga", 0.8333, 0.6667, 0.2118], ["Ga", 0.8333, 0.1667, 0.2118], ["N", 0.1667, 0.6667, 0.2249], ["N", 0.3333, 1.0, 0.2249], ["N", 0.1667, 0.1667, 0.2249], ["N", 0.3333, 0.5, 0.2249], ["N", 0.5, 0.8333, 0.2249], ["N", 0.5, 0.3333, 0.2249], ["N", 0.6667, 0.6667, 0.2249], ["N", 0.8333, 1.0, 0.2249], ["N", 0.6667, 0.1667, 0.2249], ["N", 0.8333, 0.5, 0.2249], ["N", 0.0, 0.8333, 0.2249], ["N", 1.0, 0.3333, 0.2249], ["H", 0.3333, 1.0, 0.2457], ["H", 0.1667, 0.1667, 0.2457], ["H", 0.3333, 0.5, 0.2457], ["H", 0.5, 0.8333, 0.2457], ["H", 0.6667, 0.6667, 0.2457], ["H", 0.6667, 0.1667, 0.2457], ["H", 0.8333, 0.5, 0.2457], ["H", 0.0, 0.8333, 0.2457], ["H", 1.0, 0.3333, 0.2457], ["O", 0.3463, 0.6788, 0.6092], ["O", 0.2768, 0.219, 0.6685], ["O", 0.3146, 0.9897, 0.6689], ["P", 0.9189, 0.0353, 0.6267], ["N", 0.1468, 0.1549, 0.8703], ["N", 0.6901, 0.7995, 0.8783], ["O", 0.6332, 0.3507, 0.61], ["P", 0.9436, 0.0691, 0.9417], ["N", 0.7745, 0.1582, 0.7622], ["P", 0.4765, 0.8134, 0.6211], ["O", 0.5811, 0.2215, 0.7533], ["N", 0.9831, 0.7836, 0.9266], ["P", 0.5393, 0.7747, 0.8838], ["P", 0.6365, 0.1473, 0.7703], ["N", 0.8472, 0.9174, 0.9241], ["O", 0.4892, 0.4241, 0.7528], ["O", 0.021, 0.9045, 0.8288], ["P", 0.3886, 0.0439, 0.9488], ["O", 0.3366, 0.5074, 0.7339], ["P", 0.8352, 0.9081, 0.8885], ["N", 0.362, 0.1896, 0.613], ["O", 0.9434, 0.183, 0.6883], ["O", 0.2354, 0.2367, 0.7467], ["Hf", 0.2331, 0.0492, 0.8315], ["O", 0.0148, 0.9258, 0.6945], ["P", 0.3771, 0.0119, 0.6984], ["O", 0.3124, 0.6384, 0.9629], ["N", 0.2078, 0.7507, 0.9229], ["O", 0.6104, 0.8186, 0.6105], ["O", 0.5511, 0.9452, 0.8288], ["O", 0.0005, 0.2866, 0.7342], ["P", 0.5123, 0.0182, 0.8091], ["O", 0.1773, 0.5031, 0.922], ["Hf", 0.5805, 0.353, 0.722], ["O", 0.7022, 0.4418, 0.6883], ["O", 0.4169, 0.1708, 0.9657], ["O", 0.3807, 0.2281, 0.8519], ["O", 0.0512, 0.3833, 0.6476], ["O", 0.115, 0.6573, 0.64], ["O", 0.8955, 0.9242, 0.6047], ["O", 0.1742, 0.6138, 0.8787], ["O", 0.6251, 0.8466, 0.6937], ["O", 0.9505, 0.8834, 0.8789], ["O", 0.1029, 0.771, 0.9693], ["O", 0.4761, 0.9459, 0.6106], ["P", 0.8444, 0.7693, 0.9374], ["P", 0.9846, 0.3223, 0.7026], ["Hf", 0.2887, 0.517, 0.8789], ["N", 0.3463, 0.6798, 0.6961], ["O", 0.5143, 0.9863, 0.7769], ["O", 0.5438, 0.9044, 0.8965], ["P", 0.0157, 0.82, 0.8544], ["O", 0.4771, 0.1695, 0.7018], ["Hf", 0.2262, 0.0575, 0.643], ["O", 0.823, 0.9735, 0.651], ["N", 0.8811, 0.3755, 0.6993], ["O", 0.036, 0.0484, 0.9621], ["O", 0.371, 0.012, 0.8145], ["O", 0.4508, 0.6682, 0.9087], ["O", 0.0198, 0.8174, 0.652], ["O", 0.2791, 0.9366, 0.7202], ["P", 0.6362, 0.5135, 0.9499], ["P", 0.8435, 0.4953, 0.7036], ["O", 0.1623, 0.8712, 0.612], ["O", 0.4836, 0.0504, 0.9266], ["P", 0.3441, 0.4006, 0.7521], ["O", 0.9569, 0.5288, 0.9107], ["N", 0.9603, 0.6514, 0.6943], ["O", 0.0416, 0.1728, 0.9193], ["O", 0.232, 0.979, 0.9396], ["Hf", 0.2342, 0.5637, 0.6588], ["O", 0.5948, 0.8485, 0.961], ["P", 0.1059, 0.6054, 0.9059], ["O", 0.8366, 0.785, 0.9691], ["P", 0.939, 0.7721, 0.6838], ["N", 0.0017, 0.1536, 0.7758], ["N", 0.1466, 0.4507, 0.6965], ["O", 0.1545, 0.3752, 0.6058], ["O", 0.4527, 0.4084, 0.6984], ["N", 0.9053, 0.1604, 0.6124], ["O", 0.3529, 0.4711, 0.6577], ["P", 0.4968, 0.3423, 0.6191], ["N", 0.7036, 0.633, 0.9284], ["O", 0.5122, 0.3735, 0.6506], ["O", 0.1806, 0.6116, 0.7409], ["O", 0.9347, 0.669, 0.8559], ["O", 0.6279, 0.1806, 0.8026], ["P", 0.2412, 0.5711, 0.719], ["O", 0.2927, 0.4016, 0.8474], ["P", 0.0493, 0.7363, 0.6283], ["P", 0.1787, 0.4983, 0.9534], ["O", 0.4833, 0.4636, 0.6071], ["O", 0.3942, 0.9296, 0.968], ["O", 0.7861, 0.4845, 0.7333], ["O", 0.1894, 0.3729, 0.9632], ["O", 0.7917, 0.7491, 0.6809], ["O", 0.4888, 0.9577, 0.6937], ["O", 0.5006, 0.4971, 0.9624], ["P", 0.9018, 0.1489, 0.7515], ["O", 0.9239, 0.6607, 0.6095], ["O", 0.0473, 0.493, 0.9643], ["O", 0.3552, 0.3755, 0.8927], ["O", 0.2675, 0.3864, 0.7806], ["N", 0.9174, 0.3878, 0.6032], ["O", 0.0703, 0.0935, 0.6358], ["P", 0.3939, 0.3703, 0.6701], ["O", 0.1731, 0.9013, 0.8624], ["O", 0.066, 0.3326, 0.8813], ["N", 0.7045, 0.4355, 0.9624], ["O", 0.8582, 0.0217, 0.7327], ["O", 0.8615, 0.1262, 0.9569], ["N", 0.4418, 0.781, 0.6528], ["Hf", 0.4561, 0.8312, 0.9342], ["P", 0.0417, 0.1888, 0.8855], ["P", 0.1599, 0.2148, 0.7769], ["O", 0.4422, 0.6938, 0.8603], ["P", 0.3023, 0.2913, 0.8658], ["O", 0.2104, 0.1496, 0.798], ["P", 0.482, 0.8185, 0.6847], ["P", 0.0063, 0.3335, 0.6183], ["O", 0.8839, 0.0673, 0.8807], ["P", 0.1222, 0.8113, 0.939], ["Hf", 0.8419, 0.9608, 0.6924]]}, "definitions": "The barrier for holes is the channel's valence edge less the insulator's, and that for electrons is the insulator's conduction edge less the channel's. By our own rule, the glass's valence edge passes over one filled level for every 20 anions, which in oxides usually puts it 0.2 to 0.7 eV under the highest, and with nitrogen can put it further. Its conduction edge passes over up to as many empty levels that are spread over fewer than ten atoms.", "notes_on_the_results": {"why_null": "Most of this design's stacks have no gap, so charge can cross their interfaces and pin the line-up. The mean barriers are left null, as are those of each stack with no gap."}, "run_times": ["r²SCAN and HSE06 on the channel's crystal (4 atoms): 11 s on 16 vCPUs (Intel Xeon).", "melt, quench and vibrations of the glass with PET-MAD, 6 runs (111 atoms): 1,717 to 2,786 s each on 4 vCPUs (AMD EPYC).", "r²SCAN relaxation of the glass in the DFT code, 4 runs (111 atoms): 376 to 580 s each on 16 vCPUs (AMD EPYC).", "levels of the glass in the DFT code, once with HSE06 and twice with dielectric-dependent PBE0, 4 runs (111 atoms): 298 to 375 s each on 16 vCPUs (AMD EPYC, Intel Xeon).", "r²SCAN relaxation of the glass in the DFT code, with no result, 2 runs: 558 to 807 s each on 16 vCPUs (AMD EPYC).", "melt and quench of the insulator on the channel with PET-MAD, 10 runs (291 atoms): 1,017 to 2,329 s each on 16 vCPUs (AMD EPYC).", "r²SCAN relaxation of the stack in the DFT code, 10 runs (381 atoms): 634 to 2,368 s each on 16 vCPUs (Intel Xeon)."]}